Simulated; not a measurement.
{"formula": "HoRh3B", "space_group": "Pm-3m", "property": "orbital make-up of the electronic states", "method": {"name": "r²SCAN, with Löwdin's projections of the states", "program": "our DFT code", "known_error": "In our tests on 61 crystals, our DFT code and VASP agreed within 0.05 eV on a centre and 1 point on a share nine times in ten, but another choice of orbitals often changes a share by 10 to 60% of itself, and typically moves a centre by 0.1 eV, or by 0.3 for an early metal's d and 0.7 for a metal's p."}, "notes": ["Our DFT code projects the states on free atoms' orbitals, made orthogonal by Löwdin's method, and our own script averages over energy, so counts and shares are approximate.", "A shell's centre is the mean energy of the middle 80% of its filled states, over all its element's atoms, and its marks are the means around their 10% and 90% points. Its count includes its share of the bonds, so a formally empty shell has one too.", "Energies are from the Fermi level, and states are counted down to −12 eV, or −17 for Ho 5d and B 2p. A shell may have gaps between its marks, so its centre is a mean and needn't be a level. Weight in a distant band can pull a mark far out, and the centre too.", "Densities of states are of both spins, and are converged to about 5%, except beside narrow peaks and in dips. Those at the Fermi level are averaged over about 0.1 eV, so beside a steep edge they take in its tail.", "The rest of the states lies in shells that aren't named, such as most elements' outer s, or in no orbital, as between the atoms. Most metals' empty p shells aren't projected on, so their neighbours' counts and shares take in part of that weight.", "The d shell of Ho is wide enough to take in part of the neighbours' states, so its weight in the filled states and at the Fermi level can be too high.", "The remaining notes are on the crystal's structure and ground state.", "Ho is calculated as trivalent, with its 4f electrons held in the core, so their moment and levels are left out. Its PAW file is pslibrary's, regenerated with an added f projector that was set by agreement with VASP."], "caution": "The crystal's structure or ground state is in some doubt; see the notes after the results.", "structure": {"cell": {"a": 4.159}, "sites": [["Ho", "1a", 0, 0, 0], ["Rh", "3c", 0, 0.5, 0.5], ["B", "1b", 0.5, 0.5, 0.5]], "relaxed_in": "r²SCAN", "starting_structure": "a measured one from the Crystallography Open Database"}, "values": {"filled_shells": {"Ho 5d": {"electrons_per_atom": 2.0, "centre_eV": -2.68, "lower_mark_eV": -4.9, "upper_mark_eV": -0.9}, "Rh 4d": {"electrons_per_atom": 8.3, "centre_eV": -2.59, "lower_mark_eV": -5.0, "upper_mark_eV": -0.9}, "B 2p": {"electrons_per_atom": 2.4, "centre_eV": -4.4, "lower_mark_eV": -6.1, "upper_mark_eV": -1.3}}, "states_at_the_fermi_level_per_eV_per_atom": 0.62, "mean_states_per_eV_per_atom_in_ranges_from_the_fermi_level": {"−1.5 to 0 eV": 1.0, "−0.3 to 0 eV": 0.61, "0 to 0.3 eV": 0.52, "0 to 1.5 eV": 0.17}, "shares_at_the_fermi_level_percent": {"Rh 4d": 94, "Ho 5d": 2, "B 2p": 1, "the rest": 4}, "states_at_the_fermi_level_per_eV_per_atom_of_its_element": {"Ho 5d": 0.057, "Rh 4d": 0.96, "B 2p": 0.022}}, "ground_state": {"method": "r²SCAN", "program": "our DFT code", "energy_above_hull_meV_per_atom": 0, "magnetic_order_without_4f_moments": "ferromagnetic", "kind_of_order_is_decided_in_this_method": false}, "notes_on_the_results": {"notes": ["Within 1.5 eV of the Fermi level the density of states, per eV and atom and averaged over about 0.1 eV, is highest (1.95) at −1.40 eV. Within 1.5 eV of the Fermi level it is lowest (0.029) at +0.65 eV.", "The remaining notes are on the crystal's structure and ground state.", "The magnetic order is undecided, since the lowest states are too close to rank with confidence. DFT often gives a metal weak moments, outside its 4f shells, that the real one lacks, so this one's may not be real."]}, "run_times": {"this_property": ["Our DFT code, r²SCAN single point with density of states (5 atoms, 9×9×9 k-mesh, 16×16×16 k-mesh for the density of states, spin-polarised): 26 s on 4 vCPUs (AMD EPYC)."]}}